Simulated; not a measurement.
{"material": "NbIr on SiGe(001)", "family": "metallic compounds on silicon and germanium", "design": {"semiconductor": "SiGe", "face": "(001)", "contact": "NbIr"}, "name": "NbIr on SiGe(001)", "semiconductor": "SiGe", "semiconductor_face": "(001)", "contact": "NbIr", "contact_structure": "relaxed from COD 2310164", "contact_space_group": "P4/mmm", "spin": "none, so any magnetic order is left out", "terminating_element": null, "segregated_element": null, "method": "Periodic cells of alternating semiconductor and contact, each with two interfaces and its own orientation of the contact, which takes the strain. The learned potential PET-MAD chose each cell's endings and arrangement. Our DFT code then relaxed all but the semiconductor's middle in r²SCAN (PAW, 480 eV). A barrier joins r²SCAN's Fermi level to the bulk's HSE06 band edges through the electrostatic potential in that middle, with spin–orbit coupling in the valence edge. It and the interface energy are means of the cell's two interfaces. The interface energy is against the bulk semiconductor and the strained contact, whose strain energy is the learned potential's, at the chemical potentials given, which are in the middle of any range that is left free, and against the pure element for any added atoms. That with no reservoir has each cell at the potentials that favour it least, of those that the two crystals allow. A relaxation has settled once its forces are under 0.12 eV/Å and the next step promises under 0.03 eV, or once they are under 0.35 eV/Å and two steps have gained under 0.03 eV.", "check_against_measurements": {"summary": "This method failed its comparison with measurements on such contacts. Against published barriers of 12 compound contacts on Si and Ge, half of them sputtered nitrides and most with one reading, it was 0.30 eV off (root mean square). The difference between two contacts was 0.36 eV off, which is worse than the 0.26 eV of predicting none, and had the right sign in only 7 of 18 pairs that differ by 0.2 eV or more. Three of the nitrides, including the worst miss, had an amorphous layer at the interface, which the calculation lacks, but it fails without them too. SiGe and interface energies are unchecked. So these values are this method's, and aren't known to be a real contact's.", "properties": {}}, "notes": ["every interface is clean and at 0 K; the search lets the outer 3 to 4 Å of each crystal mix, which for a reactive metal can take up most or all of the contact, as that may be only 11 Å thick", "the search is short and can miss the lowest arrangement, and the barriers have no image lowering or band bending", "the k-mesh is shifted to leave out the zone's centre, so states at a band's very edge aren't sampled; a negative barrier means that the Fermi level lies in the band, and its size is rough", "VASP supplied the band edges' small steps from the k-mesh to the true extrema, and the spin–orbit shift", "SiGe is an ordered crystal, which stands for the alloy with equal parts"], "caution": "Some of these results are doubtful; see the notes after them.", "electron_barrier_eV": 0.66, "hole_barrier_eV": 0.38, "hse06_band_gap_eV": 1.03, "interface_energy_J_per_m2": 0.34, "interface_energy_with_no_reservoir_J_per_m2": 0.85, "values_are": "means over the cells", "cells_without_a_result": 0, "barrier_standard_error_eV": 0.24, "barrier_standard_error_is": "from the difference between a cell's two interfaces", "chemical_potentials_against_the_elements_eV": {"Si": 0.01, "Ge": 0.01, "Nb": -0.59, "Ir": -0.59}, "cells": [{"contact_face": "(001)", "contact_strains_percent": [2.2, 2.2], "area_angstrom2": 76.9, "formula": "Ge45Ir36Nb27Si54", "electron_barrier_eV": 0.68, "hole_barrier_eV": 0.35, "interface_energy_J_per_m2": 0.29, "k_mesh": [4, 4, 1], "largest_force_eV_per_angstrom": 0.091, "relaxation_settled": true, "thickest_mixed_layer_angstrom": 0.0, "contact_atoms": 63, "contact_atoms_over_3.6_angstrom_from_the_semiconductors": 31, "structure_from_the_learned_potential": {"lattice_angstrom": [[3.921, 7.841, 0.0], [-7.841, 3.921, 0.0], [-0.872, 4.556, 40.406]], "species": ["Nb", "Nb", "Nb", "Nb", "Nb", "Nb", "Nb", "Nb", "Nb", "Ir", "Ir", "Ir", "Ir", "Ir", "Ir", "Ir", "Ir", "Ir", "Si", "Si", "Si", "Si", "Si", "Si", "Si", "Ge", "Ge", "Ge", "Ge", "Ge", "Si", "Si", "Si", "Si", "Si", "Ge", "Ge", "Ge", "Ge", "Ge", "Si", "Si", "Si", "Si", "Si", "Ge", "Ge", "Ge", "Ge", "Ge", "Si", "Si", "Si", "Si", "Si", "Ge", "Ge", "Ge", "Ge", "Ge", "Si", "Si", "Si", "Si", "Si", "Ge", "Ge", "Ge", "Ge", "Ge", "Si", "Si", "Si", "Si", "Si", "Ge", "Ge", "Ge", "Ge", "Ge", "Si", "Si", "Si", "Si", "Si", "Ge", "Ge", "Ge", "Ge", "Ge", "Si", "Si", "Si", "Si", "Si", "Ge", "Ge", "Ge", "Ge", "Ge", "Si", "Si", "Si", "Si", "Si", "Ge", "Ge", "Ge", "Ge", "Ge", "Si", "Si", "Si", "Si", "Si", "Si", "Si", "Ir", "Ir", "Ir", "Ir", "Ir", "Ir", "Ir", "Ir", "Ir", "Nb", "Nb", "Nb", "Nb", "Nb", "Nb", "Nb", "Nb", "Nb", "Ir", "Ir", "Ir", "Ir", "Ir", "Ir", "Ir", "Ir", "Ir", "Nb", "Nb", "Nb", "Nb", "Nb", "Nb", "Nb", "Nb", "Nb", "Ir", "Ir", "Ir", "Ir", "Ir", "Ir", "Ir", "Ir", "Ir"], "cartesian_positions_angstrom": [[-0.653, 1.335, -15.758], [-3.27, 2.588, -15.757], [0.641, 3.952, -15.731], [-0.642, 7.812, -15.733], [-4.556, 6.574, -15.726], [-5.882, 3.922, -15.729], [-3.286, 9.113, -15.724], [-1.92, 5.256, -15.653], [1.917, 6.51, -15.654], [-3.924, 11.121, -13.792], [-3.914, 4.568, -13.791], [-1.294, 3.246, -13.761], [1.296, 8.52, -13.763], [-6.521, 5.88, -13.724], [-1.317, 9.809, -13.725], [-5.269, 8.444, -13.699], [-2.569, 7.244, -13.7], [0.002, 5.886, -13.667], [-3.386, 9.214, -12.471], [-4.454, 6.473, -12.472], [-3.242, 2.706, -12.449], [-0.679, 1.218, -12.448], [-5.882, 3.923, -12.371], [0.536, 3.924, -12.335], [-0.534, 7.845, -12.332], [0.001, 5.885, -10.716], [-0.029, 2.253, -10.379], [0.028, 9.53, -10.377], [-3.846, 9.1, -10.153], [-3.992, 6.591, -10.152], [1.919, 5.871, -9.16], [-1.917, 5.9, -9.157], [-1.96, 1.967, -8.989], [-1.9, 9.769, -8.976], [-5.943, 5.923, -8.98], [2.018, 7.807, -7.672], [-2.016, 3.964, -7.67], [-5.882, 3.926, -7.643], [-1.864, 7.796, -7.61], [1.868, 3.973, -7.612], [0.066, 7.826, -6.234], [-3.937, 3.935, -6.242], [-3.92, 7.842, -6.283], [0.014, -0.012, -6.241], [-0.064, 3.938, -6.234], [-3.921, 1.96, -4.852], [-3.921, 5.881, -4.852], [-3.921, 9.802, -4.852], [0.0, 1.96, -4.852], [0.0, 5.881, -4.852], [1.96, 5.881, -3.465], [-1.96, 1.96, -3.465], [-1.96, 5.881, -3.465], [-1.96, 9.802, -3.465], [-5.881, 5.881, -3.465], [1.96, 7.841, -2.079], [-1.96, 3.921, -2.079], [-1.96, 7.841, -2.079], [-5.881, 3.921, -2.079], [1.96, 3.921, -2.079], [-3.921, 7.841, -0.693], [0.0, 0.0, -0.693], [0.0, 3.921, -0.693], [0.0, 7.841, -0.693], [-3.921, 3.921, -0.693], [-3.921, 9.802, 0.693], [0.0, 1.96, 0.693], [0.0, 5.881, 0.693], [-3.921, 1.96, 0.693], [-3.921, 5.881, 0.693], [-1.96, 5.881, 2.079], [-1.96, 9.802, 2.079], [-5.881, 5.881, 2.079], [1.96, 5.881, 2.079], [-1.96, 1.96, 2.079], [-1.96, 7.841, 3.465], [-5.881, 3.921, 3.465], [1.96, 3.921, 3.465], [1.96, 7.841, 3.465], [-1.96, 3.921, 3.465], [0.0, 3.921, 4.852], [0.0, 7.841, 4.852], [-3.921, 3.921, 4.852], [-3.921, 7.841, 4.852], [0.0, 0.0, 4.852], [-0.003, 5.889, 6.236], [-3.954, 1.941, 6.248], [-3.914, 5.903, 6.233], [-3.895, 9.788, 6.261], [0.003, 1.955, 6.243], [-1.986, 1.94, 7.6], [1.964, 5.819, 7.609], [-5.863, 5.868, 7.629], [-1.963, 6.014, 7.63], [-1.958, 9.744, 7.721], [-1.983, 4.001, 8.835], [1.941, 7.772, 8.958], [-5.806, 3.914, 9.02], [-5.856, 7.796, 9.058], [-1.987, 7.846, 9.28], [-0.091, 3.92, 10.24], [-3.906, 11.734, 10.28], [-3.803, 3.974, 10.363], [0.129, 7.796, 10.582], [-4.062, 7.794, 10.7], [-0.57, 1.943, 11.427], [-3.059, 2.068, 11.571], [-0.009, 5.693, 11.823], [-4.136, 9.955, 11.848], [-4.027, 5.687, 12.059], [-5.515, 4.649, 13.712], [-1.474, 6.036, 13.745], [-0.209, 1.939, 13.762], [1.166, 4.636, 13.765], [2.366, 7.095, 13.776], [-2.9, 3.031, 13.788], [-2.809, 9.641, 13.826], [-3.461, 5.21, 14.835], [-0.881, 3.906, 14.976], [-7.415, 3.903, 15.048], [-4.838, 2.627, 15.061], [-6.123, 6.557, 15.075], [-2.158, 1.239, 15.143], [-2.15, 7.821, 15.164], [-4.788, 9.132, 15.188], [0.458, 6.517, 15.193], [-4.099, 7.123, 17.018], [-2.86, 3.294, 17.036], [-5.395, 4.581, 17.041], [-0.258, 8.504, 17.056], [-0.211, 1.958, 17.078], [-1.573, 5.821, 17.083], [1.054, 4.542, 17.112], [-2.818, 9.807, 17.136], [2.432, 7.157, 17.138], [-2.187, 1.302, 18.951], [-7.394, 3.926, 18.972], [-4.782, 2.608, 18.977], [0.425, 6.523, 18.952], [-4.792, 9.114, 18.961], [-2.181, 7.819, 18.968], [-0.882, 3.899, 18.967], [-6.09, 6.522, 18.964], [-3.493, 5.216, 18.986], [2.392, 7.169, 20.874], [-2.84, 9.785, 20.886], [-0.217, 8.469, 20.866], [1.083, 4.563, 20.892], [-4.142, 7.177, 20.885], [-1.519, 5.866, 20.888], [-0.223, 1.947, 20.882], [-5.451, 4.564, 20.881], [-2.828, 3.248, 20.888], [-2.184, 1.301, 22.794], [-7.406, 3.898, 22.795], [-4.793, 2.599, 22.789], [0.441, 6.526, 22.802], [-4.78, 9.145, 22.815], [-2.182, 7.843, 22.794], [-0.886, 3.899, 22.814], [-6.106, 6.519, 22.799], [-3.483, 5.201, 22.793]]}, "structure_relaxed_in_r2scan": {"lattice_angstrom": [[3.921, 7.841, 0.0], [-7.841, 3.921, 0.0], [-0.87, 4.557, 40.311]], "species": ["Nb", "Nb", "Nb", "Nb", "Nb", "Nb", "Nb", "Nb", "Nb", "Ir", "Ir", "Ir", "Ir", "Ir", "Ir", "Ir", "Ir", "Ir", "Si", "Si", "Si", "Si", "Si", "Si", "Si", "Ge", "Ge", "Ge", "Ge", "Ge", "Si", "Si", "Si", "Si", "Si", "Ge", "Ge", "Ge", "Ge", "Ge", "Si", "Si", "Si", "Si", "Si", "Ge", "Ge", "Ge", "Ge", "Ge", "Si", "Si", "Si", "Si", "Si", "Ge", "Ge", "Ge", "Ge", "Ge", "Si", "Si", "Si", "Si", "Si", "Ge", "Ge", "Ge", "Ge", "Ge", "Si", "Si", "Si", "Si", "Si", "Ge", "Ge", "Ge", "Ge", "Ge", "Si", "Si", "Si", "Si", "Si", "Ge", "Ge", "Ge", "Ge", "Ge", "Si", "Si", "Si", "Si", "Si", "Ge", "Ge", "Ge", "Ge", "Ge", "Si", "Si", "Si", "Si", "Si", "Ge", "Ge", "Ge", "Ge", "Ge", "Si", "Si", "Si", "Si", "Si", "Si", "Si", "Ir", "Ir", "Ir", "Ir", "Ir", "Ir", "Ir", "Ir", "Ir", "Nb", "Nb", "Nb", "Nb", "Nb", "Nb", "Nb", "Nb", "Nb", "Ir", "Ir", "Ir", "Ir", "Ir", "Ir", "Ir", "Ir", "Ir", "Nb", "Nb", "Nb", "Nb", "Nb", "Nb", "Nb", "Nb", "Nb", "Ir", "Ir", "Ir", "Ir", "Ir", "Ir", "Ir", "Ir", "Ir"], "cartesian_positions_angstrom": [[-0.654, 1.366, -15.72], [-3.27, 2.562, -15.719], [0.637, 3.951, -15.688], [-0.638, 7.815, -15.692], [-4.573, 6.586, -15.69], [-5.878, 3.922, -15.704], [-3.26, 9.097, -15.691], [-1.884, 5.266, -15.625], [1.879, 6.501, -15.627], [-3.924, 11.126, -13.786], [-3.918, 4.558, -13.776], [-1.302, 3.238, -13.716], [1.299, 8.524, -13.719], [-6.518, 5.884, -13.659], [-1.325, 9.799, -13.663], [-5.274, 8.431, -13.664], [-2.567, 7.255, -13.668], [-0.001, 5.882, -13.57], [-3.406, 9.231, -12.478], [-4.435, 6.457, -12.475], [-3.247, 2.718, -12.436], [-0.676, 1.201, -12.438], [-5.882, 3.92, -12.37], [0.555, 3.903, -12.338], [-0.558, 7.862, -12.338], [-0.0, 5.889, -10.71], [-0.035, 2.226, -10.38], [0.038, 9.54, -10.374], [-3.844, 9.099, -10.159], [-3.998, 6.591, -10.157], [1.932, 5.87, -9.153], [-1.933, 5.896, -9.154], [-1.958, 1.964, -8.966], [-1.902, 9.776, -8.983], [-5.939, 5.911, -8.983], [2.018, 7.801, -7.66], [-2.017, 3.967, -7.659], [-5.881, 3.923, -7.634], [-1.867, 7.8, -7.616], [1.866, 3.966, -7.615], [0.063, 7.827, -6.231], [-3.938, 3.937, -6.238], [-3.921, 7.842, -6.28], [0.017, -0.016, -6.238], [-0.063, 3.936, -6.23], [-3.921, 1.96, -4.852], [-3.921, 5.881, -4.852], [-3.921, 9.802, -4.852], [0.0, 1.96, -4.852], [0.0, 5.881, -4.852], [1.96, 5.881, -3.465], [-1.96, 1.96, -3.465], [-1.96, 5.881, -3.465], [-1.96, 9.802, -3.465], [-5.881, 5.881, -3.465], [1.96, 7.841, -2.079], [-1.96, 3.921, -2.079], [-1.96, 7.841, -2.079], [-5.881, 3.921, -2.079], [1.96, 3.921, -2.079], [-3.921, 7.841, -0.693], [0.0, 0.0, -0.693], [0.0, 3.921, -0.693], [0.0, 7.841, -0.693], [-3.921, 3.921, -0.693], [-3.921, 9.802, 0.693], [0.0, 1.96, 0.693], [0.0, 5.881, 0.693], [-3.921, 1.96, 0.693], [-3.921, 5.881, 0.693], [-1.96, 5.881, 2.079], [-1.96, 9.802, 2.079], [-5.881, 5.881, 2.079], [1.96, 5.881, 2.079], [-1.96, 1.96, 2.079], [-1.96, 7.841, 3.465], [-5.881, 3.921, 3.465], [1.96, 3.921, 3.465], [1.96, 7.841, 3.465], [-1.96, 3.921, 3.465], [0.0, 3.921, 4.852], [0.0, 7.841, 4.852], [-3.921, 3.921, 4.852], [-3.921, 7.841, 4.852], [0.0, 0.0, 4.852], [0.0, 5.89, 6.239], [-3.949, 1.94, 6.251], [-3.914, 5.905, 6.238], [-3.897, 9.791, 6.263], [0.003, 1.956, 6.244], [-1.98, 1.94, 7.605], [1.966, 5.828, 7.619], [-5.865, 5.872, 7.632], [-1.957, 6.001, 7.631], [-1.957, 9.753, 7.718], [-1.98, 3.994, 8.85], [1.95, 7.785, 8.976], [-5.806, 3.919, 9.022], [-5.866, 7.801, 9.061], [-1.98, 7.844, 9.273], [-0.092, 3.935, 10.262], [-3.889, 11.74, 10.3], [-3.807, 3.952, 10.372], [0.13, 7.807, 10.584], [-4.064, 7.795, 10.69], [-0.565, 1.952, 11.449], [-3.056, 2.065, 11.611], [-0.021, 5.726, 11.844], [-4.11, 9.945, 11.855], [-4.03, 5.674, 12.069], [-5.522, 4.676, 13.724], [-1.488, 6.055, 13.734], [-0.204, 1.956, 13.778], [1.16, 4.619, 13.761], [2.372, 7.106, 13.755], [-2.888, 3.045, 13.832], [-2.792, 9.637, 13.814], [-3.461, 5.231, 14.812], [-0.881, 3.926, 14.956], [-7.406, 3.9, 15.006], [-4.85, 2.65, 15.056], [-6.124, 6.568, 15.087], [-2.134, 1.234, 15.139], [-2.16, 7.831, 15.167], [-4.79, 9.134, 15.145], [0.464, 6.52, 15.157], [-4.093, 7.135, 17.015], [-2.85, 3.297, 17.017], [-5.403, 4.554, 17.023], [-0.27, 8.496, 17.042], [-0.201, 1.953, 17.047], [-1.554, 5.824, 17.064], [1.062, 4.585, 17.1], [-2.834, 9.808, 17.119], [2.436, 7.123, 17.116], [-2.176, 1.299, 18.898], [-7.394, 3.924, 18.92], [-4.782, 2.606, 18.933], [0.426, 6.526, 18.92], [-4.786, 9.112, 18.936], [-2.172, 7.818, 18.936], [-0.88, 3.898, 18.903], [-6.091, 6.52, 18.915], [-3.488, 5.209, 18.923], [2.398, 7.171, 20.842], [-2.846, 9.782, 20.834], [-0.206, 8.47, 20.846], [1.082, 4.562, 20.854], [-4.142, 7.183, 20.86], [-1.511, 5.857, 20.853], [-0.229, 1.958, 20.844], [-5.447, 4.571, 20.842], [-2.806, 3.243, 20.838], [-2.178, 1.301, 22.775], [-7.405, 3.897, 22.765], [-4.794, 2.601, 22.733], [0.445, 6.524, 22.78], [-4.778, 9.14, 22.793], [-2.18, 7.842, 22.767], [-0.884, 3.902, 22.794], [-6.105, 6.514, 22.767], [-3.482, 5.199, 22.758]]}}, {"contact_face": "(110)", "contact_strains_percent": [1.3, -3.1], "area_angstrom2": 61.5, "formula": "Ge32Ir28Nb22Si35", "electron_barrier_eV": 0.63, "hole_barrier_eV": 0.41, "interface_energy_J_per_m2": 0.39, "rough_electron_barriers_at_the_semiconductors_upper_and_lower_faces_from_the_field_in_its_middle_eV": [0.16, 1.1], "depth_of_the_deepest_atom_whose_bonding_differs_from_the_bulks_angstrom": 5.6, "k_mesh": [4, 4, 1], "largest_force_eV_per_angstrom": 0.093, "relaxation_settled": true, "thickest_mixed_layer_angstrom": 2.5, "contact_atoms": 50, "contact_atoms_over_3.6_angstrom_from_the_semiconductors": 24, "structure_from_the_learned_potential": {"lattice_angstrom": [[7.841, 0.0, 0.0], [0.0, 7.841, 0.0], [1.328, 3.767, 35.127]], "species": ["Ir", "Ir", "Ir", "Ir", "Nb", "Nb", "Nb", "Nb", "Si", "Ir", "Ir", "Si", "Si", "Nb", "Ge", "Ir", "Ir", "Ge", "Ge", "Ge", "Ge", "Si", "Si", "Si", "Si", "Ge", "Ge", "Ge", "Ge", "Si", "Si", "Si", "Si", "Ge", "Ge", "Ge", "Ge", "Si", "Si", "Si", "Si", "Ge", "Ge", "Ge", "Ge", "Si", "Si", "Si", "Si", "Ge", "Ge", "Ge", "Ge", "Si", "Si", "Si", "Si", "Ge", "Ge", "Ge", "Ge", "Si", "Si", "Si", "Si", "Ge", "Ge", "Ge", "Ge", "Si", "Si", "Si", "Si", "Nb", "Ge", "Ge", "Ge", "Si", "Si", "Ir", "Ir", "Ir", "Ir", "Si", "Si", "Nb", "Nb", "Ir", "Ir", "Ir", "Nb", "Nb", "Ir", "Nb", "Nb", "Nb", "Nb", "Ir", "Ir", "Ir", "Ir", "Nb", "Nb", "Nb", "Nb", "Ir", "Ir", "Ir", "Ir", "Nb", "Nb", "Nb", "Nb", "Ir", "Ir", "Ir", "Ir"], "cartesian_positions_angstrom": [[8.011, 0.244, -14.809], [4.688, 0.094, -14.739], [0.832, 4.006, -14.745], [4.049, 4.087, -14.692], [2.558, 1.811, -14.777], [6.257, 2.462, -14.625], [2.216, 6.337, -14.49], [6.635, 5.76, -14.27], [0.556, 1.995, -13.102], [4.234, 6.055, -12.721], [4.232, 1.987, -12.708], [5.791, 0.11, -12.588], [5.431, 4.021, -12.551], [2.495, 4.011, -12.447], [2.677, 0.108, -12.253], [7.729, 4.064, -12.204], [0.224, 7.656, -12.105], [7.834, 1.93, -10.539], [0.012, 5.819, -10.458], [3.924, 5.39, -10.319], [3.912, 2.597, -10.308], [1.925, 2.015, -9.061], [5.897, 2.031, -9.06], [1.943, 5.841, -9.018], [5.908, 5.824, -9.021], [5.834, 7.852, -7.703], [1.968, 7.856, -7.692], [1.942, 3.917, -7.593], [5.939, 3.919, -7.577], [3.932, 3.914, -6.243], [3.904, 0.006, -6.262], [0.022, 3.922, -6.195], [-0.017, 0.005, -6.292], [3.921, 5.881, -4.852], [3.921, 1.96, -4.852], [0.0, 5.881, -4.852], [0.0, 1.96, -4.852], [5.881, 1.96, -3.465], [5.881, 5.881, -3.465], [1.96, 1.96, -3.465], [1.96, 5.881, -3.465], [5.881, 3.921, -2.079], [5.881, 0.0, -2.079], [1.96, 3.921, -2.079], [1.96, 0.0, -2.079], [0.0, 0.0, -0.693], [0.0, 3.921, -0.693], [3.921, 0.0, -0.693], [3.921, 3.921, -0.693], [0.0, 1.96, 0.693], [0.0, 5.881, 0.693], [3.921, 1.96, 0.693], [3.921, 5.881, 0.693], [1.96, 5.881, 2.079], [1.96, 1.96, 2.079], [5.881, 5.881, 2.079], [5.881, 1.96, 2.079], [1.96, 0.0, 3.465], [1.96, 3.921, 3.465], [5.881, 0.0, 3.465], [5.881, 3.921, 3.465], [3.921, 3.921, 4.852], [3.921, 0.0, 4.852], [7.841, 3.921, 4.852], [7.841, 0.0, 4.852], [3.956, 5.846, 6.288], [3.953, 1.993, 6.288], [7.795, 5.885, 6.2], [7.793, 1.954, 6.202], [5.886, 2.429, 7.688], [5.888, 5.4, 7.686], [1.97, 5.709, 7.645], [1.969, 2.132, 7.651], [0.154, 3.92, 8.189], [0.77, 7.836, 8.171], [5.003, 7.831, 9.393], [4.761, 3.911, 9.775], [2.489, 3.908, 9.859], [7.596, 7.829, 10.557], [6.245, 2.003, 10.015], [6.248, 5.819, 10.014], [1.389, 1.871, 10.033], [1.389, 5.947, 10.029], [2.809, 7.829, 10.088], [7.678, 3.91, 10.699], [3.773, 1.964, 11.867], [3.777, 5.859, 11.868], [5.683, 7.831, 12.065], [1.756, 3.914, 12.146], [5.729, 3.911, 12.139], [7.66, 1.93, 12.472], [7.657, 5.889, 12.476], [1.706, 7.827, 12.16], [3.736, 7.843, 14.12], [3.739, 3.894, 14.131], [7.631, 7.828, 14.334], [7.653, 3.913, 14.358], [5.61, 1.939, 14.162], [5.591, 5.876, 14.164], [1.862, 1.945, 14.169], [1.881, 5.875, 14.171], [3.722, 5.777, 16.307], [3.749, 2.046, 16.297], [7.677, 5.936, 16.215], [7.641, 1.872, 16.23], [5.61, 7.814, 16.26], [5.708, 3.923, 16.284], [1.862, 7.847, 16.253], [1.755, 3.896, 16.284], [3.724, 3.812, 18.378], [3.753, 7.914, 18.257], [7.639, 3.904, 18.281], [7.659, 7.892, 18.357], [5.723, 5.882, 18.362], [5.721, 1.94, 18.425], [1.773, 5.898, 18.318], [1.714, 1.935, 18.405]]}, "structure_relaxed_in_r2scan": {"lattice_angstrom": [[7.841, 0.0, 0.0], [0.0, 7.841, 0.0], [1.07, 3.823, 35.054]], "species": ["Ir", "Ir", "Ir", "Ir", "Nb", "Nb", "Nb", "Nb", "Si", "Ir", "Ir", "Si", "Si", "Nb", "Ge", "Ir", "Ir", "Ge", "Ge", "Ge", "Ge", "Si", "Si", "Si", "Si", "Ge", "Ge", "Ge", "Ge", "Si", "Si", "Si", "Si", "Ge", "Ge", "Ge", "Ge", "Si", "Si", "Si", "Si", "Ge", "Ge", "Ge", "Ge", "Si", "Si", "Si", "Si", "Ge", "Ge", "Ge", "Ge", "Si", "Si", "Si", "Si", "Ge", "Ge", "Ge", "Ge", "Si", "Si", "Si", "Si", "Ge", "Ge", "Ge", "Ge", "Si", "Si", "Si", "Si", "Nb", "Ge", "Ge", "Ge", "Si", "Si", "Ir", "Ir", "Ir", "Ir", "Si", "Si", "Nb", "Nb", "Ir", "Ir", "Ir", "Nb", "Nb", "Ir", "Nb", "Nb", "Nb", "Nb", "Ir", "Ir", "Ir", "Ir", "Nb", "Nb", "Nb", "Nb", "Ir", "Ir", "Ir", "Ir", "Nb", "Nb", "Nb", "Nb", "Ir", "Ir", "Ir", "Ir"], "cartesian_positions_angstrom": [[8.553, 0.125, -14.754], [4.692, 0.046, -14.693], [0.779, 3.985, -14.743], [4.554, 4.043, -14.698], [2.782, 1.968, -14.863], [6.436, 2.125, -14.44], [2.523, 6.04, -14.706], [6.867, 5.905, -14.101], [0.854, 1.974, -13.103], [4.267, 6.02, -12.702], [4.306, 1.974, -12.679], [5.681, 0.056, -12.39], [5.549, 4.02, -12.496], [2.58, 3.988, -12.531], [2.652, 0.057, -12.392], [7.841, 3.948, -12.154], [0.129, 7.75, -12.125], [7.796, 1.952, -10.514], [-0.002, 5.843, -10.513], [3.894, 5.337, -10.298], [3.883, 2.578, -10.287], [1.888, 1.989, -9.05], [5.879, 2.029, -9.029], [1.901, 5.858, -9.033], [5.916, 5.81, -9.038], [5.831, 7.836, -7.699], [1.964, 7.848, -7.675], [1.938, 3.92, -7.611], [5.939, 3.923, -7.569], [3.925, 3.917, -6.245], [3.905, 0.002, -6.255], [0.024, 3.921, -6.193], [-0.02, 0.003, -6.287], [3.921, 5.881, -4.852], [3.921, 1.96, -4.852], [0.0, 5.881, -4.852], [0.0, 1.96, -4.852], [5.881, 1.96, -3.465], [5.881, 5.881, -3.465], [1.96, 1.96, -3.465], [1.96, 5.881, -3.465], [5.881, 3.921, -2.079], [5.881, 0.0, -2.079], [1.96, 3.921, -2.079], [1.96, 0.0, -2.079], [0.0, 0.0, -0.693], [0.0, 3.921, -0.693], [3.921, 0.0, -0.693], [3.921, 3.921, -0.693], [0.0, 1.96, 0.693], [0.0, 5.881, 0.693], [3.921, 1.96, 0.693], [3.921, 5.881, 0.693], [1.96, 5.881, 2.079], [1.96, 1.96, 2.079], [5.881, 5.881, 2.079], [5.881, 1.96, 2.079], [1.96, 0.0, 3.465], [1.96, 3.921, 3.465], [5.881, 0.0, 3.465], [5.881, 3.921, 3.465], [3.921, 3.921, 4.852], [3.921, 0.0, 4.852], [7.841, 3.921, 4.852], [7.841, 0.0, 4.852], [3.965, 5.848, 6.303], [3.962, 1.992, 6.304], [7.792, 5.882, 6.225], [7.795, 1.961, 6.22], [5.87, 2.457, 7.737], [5.87, 5.374, 7.74], [1.972, 5.668, 7.655], [1.968, 2.146, 7.658], [0.15, 3.916, 8.184], [0.692, 7.832, 8.19], [5.006, 7.833, 9.508], [4.75, 3.91, 9.858], [2.494, 3.922, 9.97], [7.596, 7.838, 10.574], [6.219, 1.997, 10.038], [6.21, 5.824, 10.044], [1.417, 1.882, 9.997], [1.412, 5.96, 9.992], [2.805, 7.838, 10.116], [7.681, 3.913, 10.699], [3.767, 1.986, 11.947], [3.765, 5.842, 11.913], [5.698, 7.836, 12.142], [1.722, 3.913, 12.221], [5.723, 3.913, 12.216], [7.648, 1.921, 12.462], [7.652, 5.911, 12.448], [1.717, 7.836, 12.209], [3.732, 7.828, 14.158], [3.74, 3.916, 14.198], [7.636, 7.837, 14.338], [7.639, 3.91, 14.331], [5.61, 1.948, 14.19], [5.616, 5.876, 14.191], [1.864, 1.955, 14.191], [1.858, 5.869, 14.186], [3.71, 5.87, 16.345], [3.732, 1.958, 16.372], [7.667, 5.87, 16.195], [7.636, 1.949, 16.231], [5.67, 7.828, 16.274], [5.691, 3.917, 16.276], [1.78, 7.84, 16.268], [1.774, 3.903, 16.269], [3.741, 3.873, 18.286], [3.741, 7.85, 18.271], [7.65, 3.867, 18.432], [7.637, 7.882, 18.354], [5.795, 5.881, 18.337], [5.727, 1.943, 18.392], [1.695, 5.881, 18.33], [1.68, 1.939, 18.363]]}}], "notes_on_the_results": {"notes": ["at hole barriers under 0.13 eV the Fermi level is inside r²SCAN's own valence band, whose holes may hold the barrier up", "in 1 of its 2 cells the two crystals have mixed, so the interface isn't abrupt: the barrier there is that of the mixed layer found, and not of the contact's own crystal and face, and the interface energy includes the heat of that reaction, as far as this thin cell and short search let it go", "the search could add or remove atoms at the chemical potentials given, as if from a reservoir, and the interface energy includes what that gained; had the two crystals been their only source, with pure elements left over, the same cells would give 0.85 J/m², or less if those elements reacted in turn"]}, "run_times": ["structure search with the learned potential PET-MAD, 7 runs (117 to 182 atoms): 747 to 1,127 s each on 16 vCPUs (AMD EPYC).", "r²SCAN relaxation in our DFT code, 2 runs (117 to 162 atoms): 140 to 548 s each on 16 vCPUs (AMD EPYC).", "r²SCAN single point in our DFT code (162 atoms): 239 s on 60 vCPUs (AMD EPYC).", "r²SCAN single point in our DFT code (117 atoms): 161 s on 16 vCPUs (Intel Xeon)."]}